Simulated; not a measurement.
{"material": "GeBi₂Te₄ on In₂Se₃-tet", "family": "stacked monolayers of unlike semiconductors", "design": {"first": "In2Se3-tet", "second": "GeBi2Te4"}, "what": "The band offsets of one monolayer on another. The barrier for an electron is the second sheet's conduction edge less the first's, and for a hole the first's valence edge less the second's. Where a sheet's two faces are of different elements, the one named last faces the other sheet. A polar sheet's free structure may be given either way up. No sheet's stability was tested. Structures are Cartesian, in Å.", "method": "The programs are VASP 6.6.1 (our patched build r9) and our DFT code, both without spin polarisation. Each free sheet is relaxed in r²SCAN+rVV10 in VASP, within its structure type, after a rough relaxation in PBEsol. Its band edges against the vacuum are from HSE06 in VASP, plus a shift by spin–orbit coupling. Its r²SCAN edges, which are given for comparison, are also VASP's, without the coupling. For In₂Se₃-tet, the spin–orbit shift is from r²SCAN in VASP. The rise in the vacuum level across In₂Se₃-tet is from HSE06 in VASP, without the coupling. For GeBi₂Te₄, the spin–orbit shift is the difference between HSE06's bands with and without the coupling, in our DFT code. That sheet's bands are then interpolated onto a finer k-mesh, with the help of r²SCAN's bands with the coupling, also from our DFT code. A slightly strained common cell gives the spacing, the binding and the dipole that joining makes, which is added to the offsets. The stack is relaxed in r²SCAN+rVV10 in VASP, with no dipole correction, and then in our DFT code, with a dipole correction, to forces of 0.03 eV/Å. Its binding and dipole are from single points in r²SCAN+rVV10 in our DFT code, with a dipole correction and without spin–orbit coupling. The common cell stands for a twisted or incommensurate stack, on which the spacing and binding depend. The sheets' mixing of states and screening of each other are left out, as are excitons, and an alloy is one ordered cell. The check against measurements used only VASP, with spin–orbit shifts from r²SCAN, so the steps in our DFT code are untested against measurement.", "check_against_measurements": {"summary": "No barrier for electrons was scored against a measurement in this family. Five between dichalcogenides of Mo, W or Pt were missed by 0.07 eV on average (Baranowski 2017, Li 2021, Catanzaro 2023, Zhao 2024, Zhang 2025). The one that was found for another sheet, from MoS₂ into BN, is converted from two measurements for holes that disagree (Xing 2020, Huberich 2026), and the calculation is 1.3 eV under their mean. The barrier for holes failed its check, mostly through doubtful measurements that it missed by up to 2.8 eV, as from WSe₂ into SnS₂ (Zribi 2019). It was 0.4 to 0.5 eV too small into BN from three dichalcogenides (Ulstrup 2019, Sushko 2020, Magorrian 2022), and 0.4 too large from MoSe₂ into PbI₂ (Xiao 2020). From WS₂ into GaS it is 0.97 eV, against 0.58 for stoichiometric GaS and 0.92 for a sulphur-poor film (Lu 2021). The least change below is a guess from those misses. No binding energy was checked.", "properties": {"barrier for electrons": {"bar": "unchecked", "least_change_taken_as_resolved": "0.6 eV"}}, "failed": {"barrier for holes": "an error in a change of 1.12 eV, against a bar of 0.35 and 1.07 for predicting no change, mostly through three doubtful measurements among nine"}}, "caution": "Some of these results are doubtful; see the notes after them.", "first": {"name": "In2Se3-tet", "formula": "In2Se3", "structure_type": "the polar α form, whose octahedral In is nearer the other sheet for oct, and whose tetrahedral In for tet", "edges_against_the_facing_vacuum_eV": {"r2SCAN": {"valence": -5.31, "conduction": -4.104}, "HSE06": {"valence": -5.556, "conduction": -3.999}, "HSE06_with_spin_orbit_shift": {"valence": -5.501, "conduction": -3.997}}, "edges_in_this_cell's_zone": ["Γ", "Γ"], "gap_eV": 1.504, "least_direct_gap_eV": 1.504, "vacuum_rise_from_far_to_facing_side_eV": -1.433, "before_relaxing": {"symbols": ["Se", "In", "Se", "In", "Se"], "cell": [[4.0348, 0.0, 0.0], [-2.0174, 3.494239, 0.0], [0.0, 0.0, 20.217328]], "positions": [[0.0, 0.0, 7.0], [0.0, 2.329493, 8.199109], [0.0, 2.329493, 10.819109], [2.0174, 1.164746, 12.018218], [0.0, 0.0, 13.217328]]}, "relaxed": {"symbols": ["Se", "In", "Se", "In", "Se"], "cell": [[4.032916, 0.0, 0.0], [-2.016458, 3.492607, 0.0], [0.0, 0.0, 20.744168]], "positions": [[0.0, 0.0, 7.0], [-0.0, 2.328405, 8.237844], [-0.0, 2.328405, 10.748834], [2.016458, 1.164202, 12.42927], [0.0, 0.0, 13.744168]]}}, "second": {"name": "GeBi2Te4", "formula": "GeBi2Te4", "structure_type": "seven planes, like GeBi₂Te₄", "edges_against_the_facing_vacuum_eV": {"r2SCAN": {"valence": -5.325, "conduction": -4.1}, "HSE06": {"valence": -5.469, "conduction": -4.064}, "HSE06_with_spin_orbit_shift": {"valence": -5.32, "conduction": -4.788}}, "edges_in_this_cell's_zone": ["0.39 Å⁻¹ from Γ", "Γ"], "gap_eV": 0.532, "least_direct_gap_eV": 0.641, "vacuum_rise_from_far_to_facing_side_eV": -0.0, "before_relaxing": {"symbols": ["Ge", "Te", "Te", "Bi", "Bi", "Te", "Te"], "cell": [[4.359044, 0.0, 0.0], [-2.179522, 3.775043, 0.0], [0.0, 0.0, 25.003277]], "positions": [[0.0, -0.0, 12.501639], [0.0, 2.516695, 10.839221], [2.179522, 1.258348, 14.164056], [2.179522, 1.258348, 8.738239], [0.0, 2.516695, 16.265038], [0.0, -0.0, 7.0], [0.0, -0.0, 18.003277]]}, "relaxed": {"symbols": ["Ge", "Te", "Te", "Bi", "Bi", "Te", "Te"], "cell": [[4.322099, 0.0, 0.0], [-2.161049, 3.743047, 0.0], [0.0, 0.0, 25.002492]], "positions": [[0.0, 0.0, 12.501247], [0.0, 2.495365, 10.846058], [2.161049, 1.247682, 14.156435], [2.161049, 1.247682, 8.742916], [-0.0, 2.495365, 16.259577], [0.0, 0.0, 7.000001], [0.0, 0.0, 18.002493]]}}, "alignment": "type I, with both carriers lowest in GeBi₂Te₄", "barriers_from_first_into_second_eV": {"electron": -0.785, "hole": -0.187}, "stack": {"principal_strains": [[-0.027, -0.027], [0.0294, 0.0294]], "spacing_A": 3.513, "rigid_binding_meV_per_A2": 12.99, "rise_of_second_sheet_by_the_dipole_eV": 0.006, "before_relaxing": {"symbols": ["Se", "In", "Se", "In", "Se", "Se", "In", "Se", "In", "Se", "Se", "In", "Se", "In", "Se", "Se", "In", "Se", "In", "Se", "Se", "In", "Se", "In", "Se", "Se", "In", "Se", "In", "Se", "Se", "In", "Se", "In", "Se", "Se", "In", "Se", "In", "Se", "Se", "In", "Se", "In", "Se", "Ge", "Te", "Te", "Bi", "Bi", "Te", "Te", "Ge", "Te", "Te", "Bi", "Bi", "Te", "Te", "Ge", "Te", "Te", "Bi", "Bi", "Te", "Te", "Ge", "Te", "Te", "Bi", "Bi", "Te", "Te", "Ge", "Te", "Te", "Bi", "Bi", "Te", "Te", "Ge", "Te", "Te", "Bi", "Bi", "Te", "Te", "Ge", "Te", "Te", "Bi", "Bi", "Te", "Te"], "cell": [[11.77165, 0.0, 0.0], [-5.885826, 10.194546, 0.0], [0.0, 0.0, 35.17566]], "positions": [[0.0, 0.0, 13.744168], [-0.0, 2.265455, 12.506324], [-0.0, 2.265455, 9.995334], [1.961942, 1.132727, 8.314898], [0.0, 0.0, 7.0], [-1.961942, 3.398182, 13.744168], [-1.961942, 5.663637, 12.506324], [-1.961942, 5.663637, 9.995334], [-0.0, 4.530909, 8.314898], [-1.961942, 3.398182, 7.0], [-3.923884, 6.796364, 13.744168], [-3.923884, 9.061819, 12.506324], [-3.923884, 9.061819, 9.995334], [-1.961942, 7.929091, 8.314898], [-3.923884, 6.796364, 7.0], [3.923883, 0.0, 13.744168], [3.923883, 2.265455, 12.506324], [3.923883, 2.265455, 9.995334], [5.885825, 1.132727, 8.314898], [3.923883, 0.0, 7.0], [1.961941, 3.398182, 13.744168], [1.961941, 5.663637, 12.506324], [1.961941, 5.663637, 9.995334], [3.923883, 4.530909, 8.314898], [1.961941, 3.398182, 7.0], [-0.0, 6.796364, 13.744168], [-1e-06, 9.061819, 12.506324], [-1e-06, 9.061819, 9.995334], [1.961941, 7.929091, 8.314898], [-0.0, 6.796364, 7.0], [7.847767, 0.0, 13.744168], [7.847766, 2.265455, 12.506324], [7.847766, 2.265455, 9.995334], [9.809708, 1.132727, 8.314898], [7.847767, 0.0, 7.0], [5.885825, 3.398182, 13.744168], [5.885825, 5.663637, 12.506324], [5.885825, 5.663637, 9.995334], [7.847766, 4.530909, 8.314898], [5.885825, 3.398182, 7.0], [3.923883, 6.796364, 13.744168], [3.923883, 9.061819, 12.506324], [3.923883, 9.061819, 9.995334], [5.885824, 7.929091, 8.314898], [3.923883, 6.796364, 7.0], [8.718321, 3.082727, 22.674414], [7.036657, 1.140909, 24.329603], [6.195826, 3.568182, 21.019226], [6.195826, 3.568182, 26.432745], [7.036657, 1.140909, 18.916084], [8.718321, 3.082727, 28.17566], [8.718321, 3.082727, 17.173168], [5.354992, 5.995455, 22.674414], [3.673328, 4.053636, 24.329603], [2.832497, 6.480909, 21.019226], [2.832497, 6.480909, 26.432745], [3.673328, 4.053636, 18.916084], [5.354992, 5.995455, 28.17566], [5.354992, 5.995455, 17.173168], [4.514161, 1.626364, 22.674414], [-3.053329, 9.879091, 24.329603], [1.991665, 2.111818, 21.019226], [1.991665, 2.111818, 26.432745], [-3.053329, 9.879091, 18.916084], [4.514161, 1.626364, 28.17566], [4.514161, 1.626364, 17.173168], [1.991664, 8.908182, 22.674414], [0.31, 6.966364, 24.329603], [-0.530832, 9.393637, 21.019226], [-0.530832, 9.393637, 26.432745], [0.31, 6.966364, 18.916084], [1.991664, 8.908182, 28.17566], [1.991664, 8.908182, 17.173168], [1.150832, 4.539091, 22.674414], [-0.530832, 2.597272, 24.329603], [-1.371664, 5.024546, 21.019226], [-1.371664, 5.024546, 26.432745], [-0.530832, 2.597272, 18.916084], [1.150832, 4.539091, 28.17566], [1.150832, 4.539091, 17.173168], [0.31, 0.17, 22.674414], [4.51416, 8.422727, 24.329603], [9.559154, 0.655454, 21.019226], [9.559154, 0.655454, 26.432745], [4.51416, 8.422727, 18.916084], [0.31, 0.17, 28.17566], [0.31, 0.17, 17.173168], [-2.212497, 7.451819, 22.674414], [7.877489, 5.51, 24.329603], [7.036657, 7.937273, 21.019226], [7.036657, 7.937273, 26.432745], [7.877489, 5.51, 18.916084], [-2.212497, 7.451819, 28.17566], [-2.212497, 7.451819, 17.173168]]}, "relaxed": {"symbols": ["Se", "In", "Se", "In", "Se", "Se", "In", "Se", "In", "Se", "Se", "In", "Se", "In", "Se", "Se", "In", "Se", "In", "Se", "Se", "In", "Se", "In", "Se", "Se", "In", "Se", "In", "Se", "Se", "In", "Se", "In", "Se", "Se", "In", "Se", "In", "Se", "Se", "In", "Se", "In", "Se", "Ge", "Te", "Te", "Bi", "Bi", "Te", "Te", "Ge", "Te", "Te", "Bi", "Bi", "Te", "Te", "Ge", "Te", "Te", "Bi", "Bi", "Te", "Te", "Ge", "Te", "Te", "Bi", "Bi", "Te", "Te", "Ge", "Te", "Te", "Bi", "Bi", "Te", "Te", "Ge", "Te", "Te", "Bi", "Bi", "Te", "Te", "Ge", "Te", "Te", "Bi", "Bi", "Te", "Te"], "cell": [[11.77165, 0.0, 0.0], [-5.885826, 10.194546, 0.0], [0.0, 0.0, 35.299536]], "positions": [[5.884826, 10.111078, 13.89506], [0.035951, 2.193005, 12.620919], [0.020504, 2.186365, 10.122237], [1.983015, 1.059279, 8.427225], [5.912419, 10.113536, 7.062702], [-1.90636, 3.328518, 13.942258], [-1.941761, 5.613045, 12.682981], [-1.939205, 5.592565, 10.17845], [0.026094, 4.456886, 8.448461], [9.828555, 3.343598, 7.080088], [7.851587, 6.720381, 13.988508], [-3.901223, 8.969463, 12.651881], [-3.909305, 8.988164, 10.150323], [-1.943684, 7.85394, 8.467152], [7.873298, 6.71444, 7.097934], [-1.958948, 10.101875, 13.987662], [3.963334, 2.178674, 12.688678], [3.942544, 2.183777, 10.184175], [5.903496, 1.063544, 8.469927], [3.954081, -0.078584, 7.097812], [1.985101, 3.29768, 13.970553], [1.961853, 5.578202, 12.688089], [1.975534, 5.589387, 10.183039], [3.947014, 4.457847, 8.484798], [1.997344, 3.334415, 7.093181], [0.018854, 6.73067, 14.006784], [0.014449, 8.988544, 12.68589], [0.021345, 8.988242, 10.181041], [1.983998, 7.858636, 8.452176], [0.019065, 6.72658, 7.102247], [7.867576, -0.036843, 13.945582], [7.869161, 2.23083, 12.658846], [7.878234, 2.196181, 10.156937], [9.829614, 1.062052, 8.398487], [7.849054, -0.072972, 7.082816], [5.912067, 3.333623, 14.001495], [5.880983, 5.596655, 12.69135], [5.902644, 5.597723, 10.186648], [7.867299, 4.455268, 8.46696], [5.901607, 3.32832, 7.110523], [3.911429, 6.746654, 13.97246], [3.908142, 8.986962, 12.623911], [3.940053, 8.996212, 10.125407], [5.904526, 7.851905, 8.433382], [3.938473, 6.70918, 7.095815], [8.704107, 3.177392, 22.82867], [7.014721, 1.20818, 24.441651], [6.175342, 3.634527, 21.194882], [6.179398, 3.636124, 26.482744], [7.0128, 1.207386, 19.153723], [8.702834, 3.146103, 28.166596], [8.676988, 3.137522, 17.487258], [5.323101, 6.057697, 22.825043], [3.659282, 4.122722, 24.442907], [2.822301, 6.546317, 21.209807], [2.815783, 6.544569, 26.487321], [3.660451, 4.120944, 19.140073], [5.341874, 6.061365, 28.166942], [5.361173, 6.059909, 17.467471], [4.509722, 1.678784, 22.832748], [-3.070908, 9.951053, 24.441002], [1.973555, 2.187771, 21.198269], [1.978661, 2.180939, 26.493414], [-3.06116, 9.945691, 19.166729], [4.494181, 1.692291, 28.167403], [4.493467, 1.6944, 17.463288], [1.977998, 8.959424, 22.82422], [0.296898, 7.033471, 24.445838], [-0.550039, 9.455956, 21.226291], [-0.548736, 9.463623, 26.486368], [0.291038, 7.028981, 19.155669], [1.974242, 8.974506, 28.166507], [1.978388, 8.946186, 17.488263], [1.120358, 4.596575, 22.824602], [-0.548889, 2.663351, 24.436419], [-1.391568, 5.090941, 21.222022], [-1.391801, 5.091419, 26.490902], [-0.549163, 2.670563, 19.177822], [1.135481, 4.607928, 28.167667], [1.116557, 4.622822, 17.472275], [0.286547, 0.239387, 22.814323], [4.500161, 8.489095, 24.437], [9.54276, 0.715126, 21.199858], [9.539013, 0.719205, 26.495006], [4.500297, 8.483316, 19.175941], [0.291969, 0.2352, 28.166098], [0.305706, 0.250746, 17.516503], [-2.218356, 7.534759, 22.823106], [7.859867, 5.565959, 24.443579], [7.029104, 8.002314, 21.207434], [7.019292, 8.002485, 26.49585], [7.855962, 5.577301, 19.156195], [-2.228723, 7.517423, 28.166839], [-2.2171, 7.523859, 17.469642]]}}, "notes_on_the_results": {"warnings": ["One barrier is too near zero for this method to settle the type of alignment."]}, "run_times": ["HSE06 bands of a free sheet in our DFT code, on 12×12 k-points (7 atoms): 44 s on 16 vCPUs (Intel Xeon).", "HSE06 bands of a free sheet with spin–orbit coupling in our DFT code, on 12×12 k-points (7 atoms): 2,138 s on 16 vCPUs (Intel Xeon).", "r²SCAN bands of a free sheet with spin–orbit coupling in our DFT code, on 24×24 k-points (7 atoms): 29 s on 16 vCPUs (Intel Xeon).", "relaxation in r²SCAN+rVV10, in our DFT code (94 atoms): 100 s on 16 vCPUs (AMD EPYC).", "single point in r²SCAN+rVV10, in our DFT code, 3 runs (45 to 94 atoms): 28 to 77 s each on 16 vCPUs (AMD EPYC, Intel Xeon)."]}